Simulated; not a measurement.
{"formula": "Sr2MnAlTe5", "space_group": "Cmc2_1", "property": "relaxed structure and formation energy", "method": {"name": "r²SCAN+rVV10", "program": "dft"}, "notes": ["A learned potential took the relaxation's first steps, and DFT finished it. No distortion of lower symmetry was looked for, except any that an order of spins or orbitals brings, so the crystal may be unstable against one.", "The values with spin–orbit coupling rest on a further run, with no atom moved and the spins started along c. All the others leave it out.", "The hull is built from a list of measured and predicted phases of these elements, in the same method. Most of those were relaxed by a learned potential and then loosely by DFT, which in a few left the potential's cell as it was.", "In our tests the cohesive energies of 22 transition metals missed by 0.4 eV per atom on average, and a compound carries its elements' errors in proportion.", "The states at the Fermi level are averaged over about 0.1 eV.", "A label such as Sr1 counts that element's sites, in the structure's order.", "Our list of phases has no other structure of this formula, so none was compared.", "r²SCAN+rVV10 can give a metal moments that are too large, or that the real one lacks, and can choose the wrong order."], "caution": "Some of these results are doubtful; see the notes after them.", "values": {"formation_energy_eV_per_atom": -1.127, "energy_above_hull_meV_per_atom": 73, "cohesive_energy_eV_per_atom": 3.75, "band_gap_eV": 0.0, "states_at_fermi_level_per_eV_per_atom": 0.21, "unenhanced_sommerfeld_coefficient_mJ_per_K2_per_mol_of_atoms": 0.5, "density_g_per_cm3": 5.18, "volume_Å3_per_atom": 31.91, "magnetic_order": "ferromagnetic", "kind_of_order_is_decided_in_this_method": false, "net_moment_μB_per_formula_unit": 4.0, "formation_energy_with_spin_orbit_eV_per_atom": -1.121, "band_gap_with_spin_orbit_eV": 0.0, "states_at_fermi_level_with_spin_orbit_per_eV_per_atom": 0.23, "dimensions_of_bonding": 3, "is_polar": true, "nearest_neighbours_Å": {"Al–Te": 2.57, "Mn–Te": 2.76, "Sr–Te": 3.23}, "neighbours": {"Sr1": "6 Te at 3.23 to 3.47 Å", "Sr2": "8 Te at 3.31 to 3.87 Å", "Mn": "6 Te (5 at 2.76 to 2.83 and 1 at 3.58 Å) [MnTe₆ octahedron, uneven bonds, angles 81 to 100°]", "Al": "4 Te (1 at 2.57, 2 at 2.64 and 1 at 2.65 Å) [AlTe₄ tetrahedron, angles 106 to 114°]", "Te1": "2 Al at 2.64 Å (108° apart), 2 Sr at 3.47 and 3.52 Å and 1 Mn at 3.58 Å", "Te2": "2 Mn at 2.82 Å (98° apart) and 3 Sr (1 at 3.37 and 2 at 3.45 Å)", "Te3": "1 Al at 2.65 Å, 2 Mn at 2.83 Å and 1 Sr at 3.87 Å", "Te4": "1 Mn at 2.76 Å and 4 Sr (2 at 3.23 and 2 at 3.31 Å)", "Te5": "1 Al at 2.57 Å and 4 Sr (2 at 3.31 and 2 at 3.39 Å)"}, "shortest_distances_of_other_pairs_Å": {"Mn–Al": 3.95}, "lowest_mixture_of_other_formulas": [{"formula": "SrAl2Te4", "space_group": "P4/nbm", "share_of_atoms": 0.389, "formation_energy_eV_per_atom": -1.0, "structure_is_by_analogy": true}, {"formula": "SrTe", "space_group": "Fm-3m", "share_of_atoms": 0.333, "formation_energy_eV_per_atom": -2.04, "structure_is_from": "the Materials Project"}, {"formula": "MnTe2", "space_group": "P-3m1", "share_of_atoms": 0.167, "formation_energy_eV_per_atom": -0.41, "structure_is_by_analogy": true}, {"formula": "MnTe", "space_group": "P4/nmm", "share_of_atoms": 0.111, "formation_energy_eV_per_atom": -0.568, "structure_is_from": "our own calculations"}], "energy_above_that_mixture_meV_per_atom": 73}, "structure": {"cell": {"a": 4.263, "b": 20.114, "c": 13.399}, "sites": [["Sr", "4a", 0, 0.1081, 0], ["Sr", "4a", 0, 0.1199, 0.3616], ["Mn", "4a", 0, 0.2274, 0.6272], ["Al", "4a", 0, 0.4278, 0.2135], ["Te", "4a", 0, 0.0503, 0.6025], ["Te", "4a", 0, 0.2754, 0.9898], ["Te", "4a", 0, 0.2999, 0.2595], ["Te", "4a", 0, 0.3609, 0.675], ["Te", "4a", 0, 0.4898, 0.3808]], "relaxed_in": "r²SCAN+rVV10", "before_relaxation": {"source": "a calculated one from the Alexandria database", "space_group": "Cmc2_1", "cell": {"a": 4.272, "b": 20.5, "c": 13.566}, "sites": [["Sr", "4a", 0, 0.1066, 0], ["Sr", "4a", 0, 0.1172, 0.3584], ["Mn", "4a", 0, 0.231, 0.6162], ["Al", "4a", 0, 0.426, 0.2043], ["Te", "4a", 0, 0.049, 0.5938], ["Te", "4a", 0, 0.2724, 0.9817], ["Te", "4a", 0, 0.2985, 0.2424], ["Te", "4a", 0, 0.3602, 0.6731], ["Te", "4a", 0, 0.4863, 0.3728]]}}, "notes_on_the_results": {"notes": ["Through its 6 Te, Sr1 shares a face with 1 Sr, edges with 3 Sr and 2 Mn, and corners with 6 Sr (Sr–Te–Sr 129 to 162°), 1 Mn and 4 Al. Through its 8 Te, Sr2 shares faces with 3 Sr and 1 Mn, edges with 1 Sr and 2 Mn, and corners with 6 Sr, 2 Mn and 5 Al. Through its 6 Te, Mn shares a face with 1 Sr, edges with 4 Sr, 2 Mn and 2 Al, and corners with 3 Sr. Through its 4 Te, Al shares edges with 2 Mn, and corners with 9 Sr and 2 Al (Al–Te–Al 108°).", "The formation energy is relative to fcc Sr (ferromagnetic in r²SCAN+rVV10, unlike the real metal; the moments lower that metal by about 8 meV per Sr atom), antiferromagnetic δ-Mn (lower in r²SCAN+rVV10 than its usual form), fcc Al and trigonal Te.", "The MnTe₂ in the mixture lies 5 meV per atom below a measured form, which is in space group Pa-3 (COD 1011352).", "The MnTe in the mixture lies 12 meV per atom below its usual form, which is in space group P6_3/mmc (COD 1537607).", "The magnetic order is undecided, since the lowest states are too close to rank with confidence.", "It has no gap, as the valence and conduction bands overlap, by at least 0.49 eV.", "With spin–orbit coupling it has no gap, as the valence and conduction bands, of both spins together, overlap by at least 0.47 eV. Without it there is none, as they overlap by at least 0.49 eV. The two overlaps come from different k-points, so a change in them needn't all be the coupling's."], "on_the_method": {"known_error": "On compounds with a large volume per atom in our tests, it missed measured formation enthalpies by 0.06 eV per atom and volumes by 1.7% on average. Its competing phases and elements may have used any of our builds. Put on one zero, their energies agreed within 0.13 meV per atom in nine of ten, but about one magnetic run in fifty ended in another state."}}, "run_times": {"relaxation_and_ground_state": ["The learned potential PET-OMat, first guess at the structure, which DFT may not use (18 atoms): 14 s on 4 vCPUs (AMD EPYC).", "r²SCAN+rVV10 single point (18 atoms, 20 k-points, spin-polarised): 48 s on 4 vCPUs (AMD EPYC).", "r²SCAN+rVV10 single point, 9 runs (spin-polarised): from 23 s (18 atoms, 80 k-points, light settings) to 3.0 min (36 atoms, 80 k-points) on 16 vCPUs, summing to 8.7 min.", "r²SCAN+rVV10 relaxation, 2 runs (80 k-points, spin-polarised): 85 s (18 atoms, 8 steps) and 3.0 min (36 atoms, 6 steps) on 16 vCPUs (AMD EPYC).", "r²SCAN+rVV10 single point with band energies, 4 runs (18 atoms, 160 k-points, spin-polarised): from 58 s (bands at 9 k-points) to 2.0 min (bands at 98 k-points) on 16 vCPUs (AMD EPYC), summing to 5.2 min.", "r²SCAN+rVV10 single point with density of states (18 atoms, 60 k-points, 480-point k-mesh for the density of states, spin-polarised): 93 s on 16 vCPUs (AMD EPYC).", "r²SCAN+rVV10+SOC single point with density of states (18 atoms, 60 k-points, 480-point k-mesh for the density of states): 3.2 min on 16 vCPUs (AMD EPYC).", "r²SCAN+rVV10+SOC single point with band energies (18 atoms, 60 k-points, bands at 18 k-points): 85 s on 16 vCPUs (AMD EPYC).", "Together these used 6.6 vCPU-hours."]}}